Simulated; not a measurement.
{"formula": "CdGaF5·7H2O", "space_group": "P-1", "property": "spin–orbit splittings at the band edges", "method": {"name": "r²SCAN with spin–orbit coupling", "program": "dft", "known_error": "In our tests on 11 semiconductors with no atom heavier than tellurium, r²SCAN's split-off energies were typically 5% under the measured ones (in Carrier and Wei, arXiv:cond-mat/0403409), while its gaps are usually too narrow, and its spin splittings have had only one test against measurement (Sakano et al., arXiv:1205.3005)."}, "notes": ["The bands, and so the gap, were made self-consistent with spin–orbit coupling, with no atom moved.", "The crystal has an inversion, which with time reversal keeps every level twofold, so no band's spins are split.", "Coordinates of k are in the reciprocal axes of the conventional cell.", "The remaining notes are on the crystal's structure and ground state.", "In a crystal of molecules, the gap in r²SCAN+rVV10 was typically 35 to 45% narrower than by G₀W₀ in our tests."], "values": {"r²SCAN_gap_without_the_coupling_eV": 5.28, "r²SCAN_gap_with_the_coupling_eV": 5.28, "valence_top_at": "near k = (0.29, 0.25, −0.5)", "conduction_bottom_at": "Γ", "valence_spin_splitting_meV": 0, "valence_spin_splitting_coefficient_α_eV_Å": 0, "conduction_spin_splitting_meV": 0, "conduction_spin_splitting_coefficient_α_eV_Å": 0}, "structure": {"cell": {"a": 5.809, "b": 9.279, "c": 9.827, "alpha": 106.4, "beta": 101.6, "gamma": 95.22}, "sites": [["Cd", "2i", 0.0857, 0.3236, 0.254], ["Ga", "2i", 0.4504, 0.1785, 0.7543], ["O", "2i", 0.0222, 0.7562, 0.5613], ["O", "2i", 0.1216, 0.9012, 0.894], ["O", "2i", 0.1529, 0.392, 0.0621], ["O", "2i", 0.2686, 0.5392, 0.4352], ["O", "2i", 0.2761, 0.5885, 0.7947], ["O", "2i", 0.2641, 0.8266, 0.3286], ["O", "2i", 0.4319, 0.23, 0.2961], ["H", "2i", 0.1155, 0.8572, 0.5839], ["H", "2i", 0.1218, 0.2524, 0.5148], ["H", "2i", 0.1085, 0.8294, 0.2677], ["H", "2i", 0.137, 0.9963, 0.8709], ["H", "2i", 0.1779, 0.316, 0.977], ["H", "2i", 0.1813, 0.6213, 0.4741], ["H", "2i", 0.2433, 0.4899, 0.071], ["H", "2i", 0.2402, 0.9166, 0.9852], ["H", "2i", 0.2878, 0.9067, 0.423], ["H", "2i", 0.2985, 0.4837, 0.7484], ["H", "2i", 0.3306, 0.6103, 0.9009], ["H", "2i", 0.412, 0.5907, 0.422], ["H", "2i", 0.4287, 0.1241, 0.2381], ["H", "2i", 0.4538, 0.7089, 0.7347], ["F", "2i", 0.1635, 0.1699, 0.8222], ["F", "2i", 0.289, 0.0159, 0.5869], ["F", "2i", 0.3524, 0.3175, 0.6525], ["F", "2i", 0.4077, 0.6523, 0.0829], ["F", "2i", 0.4345, 0.9509, 0.1419]], "relaxed_in": "r²SCAN+rVV10", "starting_structure": "a measured one from the Crystallography Open Database"}, "ground_state": {"method": "r²SCAN+rVV10", "program": "dft", "energy_above_hull_meV_per_atom": 0, "magnetic_order": "none"}, "notes_on_the_results": {"notes": ["Without the coupling, neither edge is a threefold level that lies clear of the other bands, so no split-off energy is given."]}, "run_times": {"this_property": ["r²SCAN single point, 2 runs (56 atoms): 12 s (24 k-points) and 48 s (96 k-points) on 16 vCPUs (Intel Xeon).", "r²SCAN single point with band energies, 2 runs (56 atoms, 24 k-points): 21 s (bands at 22 k-points) and 40 s (bands at 84 k-points) on 16 vCPUs (Intel Xeon).", "r²SCAN+SOC single point with band energies (56 atoms, 24 k-points, with a search for the band edges over many further k-points): 48 s on 16 vCPUs (Intel Xeon).", "Together these used 45 vCPU-minutes."]}}